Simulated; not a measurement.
{"material": "AlN with Li on 4.17% of the cation sites and Ta on 4.17% of the cation sites, stress-free", "series": ["AlN with 2 Li on cation sites and 2 X on cation sites, in a cell of 48 formula units, stress-free: the element X changes", "AlN with n Li on cation sites and n Ta on cation sites, in a cell of 48 formula units, stress-free: the number n changes"], "method": "Plane-wave PAW DFT in our DFT code, with static nuclei, in a neutral periodic cell of 48 formula units, Al44Li2Ta2N48. Structures were searched with the learned potential PET-MAD, which also proposed the steps, and relaxed on r²SCAN+rVV10's forces at the k-point (¼, ¼, ¼). Values in r²SCAN, PBEsol and LDA are each relaxed again in that functional, on its own lattice, and HSE06's are single points on the r²SCAN+rVV10 structures. Energies, gaps and charges are taken on four k-points that include Γ, after a search for lower electronic states, which also tries spin in the main method, and in the others if the gap is narrow. A gap is between the last filled and the first empty level there, a defect's included. The smooth cutoff is centred at 570 eV, or 510 eV in HSE06. The cell's size and c/a are free, and it keeps its hexagonal or cubic shape. The cations are in one fixed quasi-random arrangement. Coordinations are Hoppe's effective ones, with their weighted bond lengths. The layered structure is the wurtzite's own cell, relaxed with each column's mean buckling held at zero, so it needn't be a minimum. Rock salt and zinc blende have a quasi-random arrangement of their own. Two cells' levels are lined up by the mean electrostatic potential at their N atoms. There is no vibrational, surface or interface energy.", "known_errors": ["The checks against measurements give mean differences, for r²SCAN+rVV10 unless another method is named. Our marks were set beforehand. A value's is in brackets, and changes between compositions or stresses have to be within 50% of their size, with 80% going the right way.", "The lattice constant a, against AlScN and GaScN films: 0.8% off on 13 values (mark 1%); the changes are 31% off; 9 of 9 go the right way. This met our marks.", "The ratio c/a, against AlScN, AlBN, GaScN and ZnMgO films: 0.9% off on 20 values (mark 1.5%); the changes are 33% off; 12 of 12 go the right way. This met our marks.", "The HSE06 gap, against AlScN, AlBN, AlYN and ZnMgO films: 12% off on 13 values (mark 10%); the changes are 39% off; 7 of 8 go the right way. This missed our marks.", "The dopant's share past which rock salt is lower than wurtzite, against where it first appears in films: 33% off on 4 values (mark 25%). This missed our marks. It's 49% against 35 to 40% in AlScN, 37% against 58% in ZnMgO, and 19% against 30% in AlCrN.", "Other dopants weren't checked, nor the effects of vacancies or strain.", "VASP's r²SCAN+rVV10 differs by 1% on 7 energies (of 339 meV per formula unit on average).", "In undoped crystals, on 33 energies (of 350 meV per formula unit on average), the differences from the RPA are 3% for r²SCAN+rVV10, 5% for r²SCAN, 9% for PBEsol, 6% for LDA and 4% for HSE06.", "A doped cell's stress-free phases are searched twice, the second time harder. So a lower form may remain.", "Another quasi-random arrangement of the dopants changed 36 energies between phases by 5% on average, and 27 meV per formula unit at most."], "energy_over_the_wurtzite_phase_meV_per_formula_unit": {"layered hexagonal (held flat)": {"r²SCAN+rVV10": 153.6, "r²SCAN": 163.7, "PBEsol": 122.4, "LDA": 117.0, "HSE06": 151.5, "methods_agree_on_the_sign": "yes"}, "rock salt": {"r²SCAN+rVV10": 239.8, "r²SCAN": 281.6, "PBEsol": 151.8, "LDA": 136.0, "HSE06": 231.6, "methods_agree_on_the_sign": "yes"}, "zinc blende": {"r²SCAN+rVV10": 88.4, "r²SCAN": 88.5, "PBEsol": 82.1, "LDA": 83.9, "HSE06": 93.2, "methods_agree_on_the_sign": "yes"}}, "lowest_of_these": {"r²SCAN+rVV10": "wurtzite", "r²SCAN": "wurtzite", "PBEsol": "wurtzite", "LDA": "wurtzite", "HSE06": "wurtzite"}, "changes": {"from": "AlN, stress-free", "the layered hexagonal (held flat) phase's energy over the wurtzite phase's, in meV per formula unit": {"r²SCAN+rVV10": -63.8, "r²SCAN": -63.7, "PBEsol": -62.3, "LDA": -64.2, "HSE06": -64.4, "methods_agree_on_the_sign": "yes"}, "the rock salt phase's energy over the wurtzite phase's, in meV per formula unit": {"r²SCAN+rVV10": -61.1, "r²SCAN": -60.6, "PBEsol": -56.9, "LDA": -58.0, "HSE06": -58.8, "methods_agree_on_the_sign": "yes"}, "the zinc blende phase's energy over the wurtzite phase's, in meV per formula unit": {"r²SCAN+rVV10": 40.5, "r²SCAN": 40.2, "PBEsol": 37.6, "LDA": 38.8, "HSE06": 40.9, "methods_agree_on_the_sign": "yes"}, "the wurtzite phase's gap, in eV": {"r²SCAN+rVV10": -2.06, "r²SCAN": -2.06, "PBEsol": -1.65, "LDA": -2.0, "HSE06": -1.9, "methods_agree_on_the_sign": "yes"}, "the wurtzite phase's last filled and first empty levels, in eV": {"HSE06": [0.83, -1.07]}}, "phases": {"wurtzite": {"search": "PET-MAD relaxed 51 starts, of which 51 kept this phase, and r²SCAN+rVV10 refined 2.", "r²SCAN+rVV10": {"a_A": 3.128, "c_A": 4.975, "c_over_a": 1.59, "mean_u": 0.3836, "least_and_most_buckling_of_a_column_A": [0.48, 0.62], "volume_per_cation_site_A3": 21.08, "by_element": {"Al": {"coordination": 3.9, "bond_A": 1.888, "bader_charge_e": 2.5}, "Li": {"coordination": 3.9, "bond_A": 2.044, "bader_charge_e": 0.87}, "Ta": {"coordination": 4.0, "bond_A": 1.941, "bader_charge_e": 2.53}, "N": {"coordination": 3.9, "bond_A": 1.896, "bader_charge_e": -2.43}}}, "r²SCAN": {"a_A": 3.132, "c_A": 4.983}, "PBEsol": {"a_A": 3.138, "c_A": 4.982}, "LDA": {"a_A": 3.113, "c_A": 4.941}, "gap_eV": {"r²SCAN+rVV10": 2.83, "r²SCAN": 2.84, "PBEsol": 2.46, "LDA": 2.42, "HSE06": 3.73}}, "layered hexagonal (held flat)": {"r²SCAN+rVV10": {"a_A": 3.307, "c_A": 4.166, "c_over_a": 1.26, "mean_u": 0.5, "least_and_most_buckling_of_a_column_A": [0.0, 0.0], "volume_per_cation_site_A3": 19.73, "by_element": {"Al": {"coordination": 4.6, "bond_A": 1.943, "bader_charge_e": 2.53}, "Li": {"coordination": 4.7, "bond_A": 2.07, "bader_charge_e": 0.87}, "Ta": {"coordination": 4.8, "bond_A": 1.993, "bader_charge_e": 2.58}, "N": {"coordination": 4.6, "bond_A": 1.95, "bader_charge_e": -2.46}}}, "r²SCAN": {"a_A": 3.31, "c_A": 4.173}, "PBEsol": {"a_A": 3.318, "c_A": 4.171}, "LDA": {"a_A": 3.293, "c_A": 4.13}, "gap_eV": {"r²SCAN+rVV10": 2.19, "r²SCAN": 2.2, "PBEsol": 1.83, "LDA": 1.8, "HSE06": 3.02}, "last_filled_and_first_empty_levels'_shifts_from_the_wurtzite_phase_eV": {"HSE06": [0.57, -0.15]}}, "rock salt": {"search": "PET-MAD relaxed 51 starts, of which 51 kept this phase, and r²SCAN+rVV10 refined 2.", "r²SCAN+rVV10": {"a_A": 4.065, "volume_per_cation_site_A3": 16.79, "by_element": {"Al": {"coordination": 5.9, "bond_A": 2.02, "bader_charge_e": 2.54}, "Ta": {"coordination": 5.8, "bond_A": 2.054, "bader_charge_e": 2.67}, "Li": {"coordination": 5.8, "bond_A": 2.121, "bader_charge_e": 0.88}, "N": {"coordination": 5.9, "bond_A": 2.026, "bader_charge_e": -2.48}}}, "r²SCAN": {"a_A": 4.069}, "PBEsol": {"a_A": 4.074}, "LDA": {"a_A": 4.04}, "gap_eV": {"r²SCAN+rVV10": 2.22, "r²SCAN": 2.25, "PBEsol": 1.79, "LDA": 1.75, "HSE06": 3.01}, "last_filled_and_first_empty_levels'_shifts_from_the_wurtzite_phase_eV": {"HSE06": [0.24, -0.47]}}, "zinc blende": {"search": "PET-MAD relaxed 51 starts, of which 51 kept this phase, and r²SCAN+rVV10 refined 2.", "r²SCAN+rVV10": {"a_A": 4.393, "volume_per_cation_site_A3": 21.2, "by_element": {"Al": {"coordination": 3.9, "bond_A": 1.89, "bader_charge_e": 2.49}, "Ta": {"coordination": 4.0, "bond_A": 1.936, "bader_charge_e": 2.49}, "Li": {"coordination": 3.7, "bond_A": 2.015, "bader_charge_e": 0.87}, "N": {"coordination": 3.9, "bond_A": 1.896, "bader_charge_e": -2.42}}}, "r²SCAN": {"a_A": 4.399}, "PBEsol": {"a_A": 4.403}, "LDA": {"a_A": 4.368}, "gap_eV": {"r²SCAN+rVV10": 1.21, "r²SCAN": 1.24, "PBEsol": 0.82, "LDA": 0.8, "HSE06": 1.88}, "last_filled_and_first_empty_levels'_shifts_from_the_wurtzite_phase_eV": {"HSE06": [1.23, -0.61]}}}, "r²SCAN+rVV10_structure_of_the_wurtzite_phase": {"cell_A": [[9.385, 0.0, 0.0], [0.0, 10.837, 0.0], [0.0, 0.0, 9.95]], "fractional_positions": {"Al": "0.0008 0.0011 0.9996; 0.1675 0.2489 0.9984; 0.0010 0.1663 0.2499; 0.1627 0.4133 0.2450; 0.0032 0.9993 0.5005; 0.1672 0.2419 0.5019; 0.0001 0.1665 0.7499; 0.1641 0.4138 0.7529; 0.9992 0.4998 0.9991; 0.1650 0.7515 0.9990; 0.0060 0.6656 0.2533; 0.1669 0.9192 0.2535; 0.9934 0.4999 0.5054; 0.1616 0.7574 0.5033; 0.0003 0.6659 0.7504; 0.1681 0.9195 0.7499; 0.3323 0.0012 0.9948; 0.4995 0.2498 0.9968; 0.3326 0.1663 0.2521; 0.4989 0.4089 0.2390; 0.5000 0.2407 0.5045; 0.3367 0.1642 0.7478; 0.3344 0.4988 0.0009; 0.4976 0.7523 0.9919; 0.3267 0.6687 0.2464; 0.4974 0.9256 0.2543; 0.4991 0.7598 0.5060; 0.3315 0.6701 0.7518; 0.4978 0.9213 0.7492; 0.6668 0.0009 0.9990; 0.8331 0.2484 0.9988; 0.6670 0.1654 0.2500; 0.8386 0.4111 0.2516; 0.6657 0.9994 0.5014; 0.8333 0.2467 0.5017; 0.6639 0.1672 0.7489; 0.8318 0.4156 0.7507; 0.6654 0.4965 0.9897; 0.8365 0.7530 0.9929; 0.8358 0.9248 0.2534; 0.6726 0.4944 0.5099; 0.8383 0.7548 0.5052; 0.6680 0.6658 0.7509; 0.8341 0.9196 0.7502", "Li": "0.3325 0.0019 0.5018; 0.5047 0.4118 0.7547", "Ta": "0.3335 0.4969 0.4955; 0.6668 0.6683 0.2462", "N": "0.0001 0.0016 0.1898; 0.1649 0.2502 0.1889; 0.9991 0.1661 0.4406; 0.1573 0.4156 0.4390; 0.9998 0.0009 0.6919; 0.1660 0.2505 0.6919; 0.0001 0.1671 0.9409; 0.1667 0.4179 0.9434; 0.9987 0.5010 0.1914; 0.1653 0.7503 0.1900; 0.9984 0.6643 0.4433; 0.1550 0.9117 0.4370; 0.0004 0.4990 0.6941; 0.1650 0.7505 0.6929; 0.9996 0.6661 0.9418; 0.1639 0.9155 0.9431; 0.3319 0.0004 0.1886; 0.5015 0.2450 0.1897; 0.3327 0.1824 0.4354; 0.5101 0.4157 0.4361; 0.3319 0.9985 0.7067; 0.5006 0.2402 0.6885; 0.3326 0.1683 0.9421; 0.4985 0.4173 0.9613; 0.3311 0.5008 0.1998; 0.4938 0.7514 0.1880; 0.3337 0.6714 0.4399; 0.5132 0.9116 0.4364; 0.3205 0.5066 0.6842; 0.5004 0.7494 0.6944; 0.3319 0.6662 0.9426; 0.5019 0.9165 0.9427; 0.6680 0.9991 0.1898; 0.8339 0.2490 0.1906; 0.6693 0.1652 0.4397; 0.8340 0.4143 0.4408; 0.6686 0.9987 0.6923; 0.8339 0.2497 0.6918; 0.6676 0.1662 0.9411; 0.8343 0.4158 0.9426; 0.6705 0.4973 0.1913; 0.8394 0.7534 0.1905; 0.6676 0.6650 0.4414; 0.8341 0.9170 0.4423; 0.6785 0.5066 0.6920; 0.8343 0.7520 0.6941; 0.6676 0.6677 0.9477; 0.8341 0.9177 0.9417"}}, "run_times": ["one phase's search with PET-MAD, and its r²SCAN+rVV10 relaxations in our DFT code, 6 runs (96 atoms): 106 to 205 s each on 8 vCPUs (AMD EPYC, AMD EPYC 9755, Intel Xeon).", "one route's r²SCAN+rVV10 relaxations and elastic bands in our DFT code, with starts and steps from PET-MAD (96 atoms): 724 s on 8 vCPUs (AMD EPYC 9755).", "r²SCAN+rVV10 single points in our DFT code, with a search for lower electronic states and Bader charges (96 atoms): 624 s on 8 vCPUs (AMD EPYC 9755).", "the phases, bands and saddle relaxed again in r²SCAN, in our DFT code, with steps from PET-MAD (96 atoms): 341 s on 8 vCPUs (AMD EPYC 9755).", "r²SCAN single points in our DFT code, with a search for lower electronic states (96 atoms): 249 s on 8 vCPUs (AMD EPYC 9755).", "the phases, bands and saddle relaxed again in PBEsol, in our DFT code, with steps from PET-MAD (96 atoms): 293 s on 8 vCPUs (AMD EPYC 9755).", "PBEsol single points in our DFT code, with a search for lower electronic states (96 atoms): 83 s on 8 vCPUs (AMD EPYC 9755).", "the phases, bands and saddle relaxed again in LDA, in our DFT code, with steps from PET-MAD (96 atoms): 290 s on 8 vCPUs (AMD EPYC 9755).", "LDA single points in our DFT code, with a search for lower electronic states (96 atoms): 73 s on 8 vCPUs (AMD EPYC 9755).", "HSE06 single points in our DFT code, with a search for lower electronic states (96 atoms): 45 s on one H100."]}